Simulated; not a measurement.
{"material": "amorphous SiO₂/largely crystalline HfO₂ with an oxide layer of 75% Ce and 25% V", "family": "dipole layers between amorphous silica and largely crystalline hafnia", "design": {"dopant": "V", "codopant": "Ce", "share": 75}, "added_cations_1e14_per_cm2": {"Ce": 5.44, "V": 1.81}, "method": "Learned potentials made this structure. NEP89 quenched the two films, and PET-MAD relaxed them, and then, with every mass set to 25 u, melted the middle of the stack at 5000 K, held it at 3200 K for 4.5 ps, cooled it to 1400 K in 9 ps and then to 100 K, and relaxed it. r²SCAN at 500 eV (PAW, Γ point, dipole correction) then relaxed it for up to 12 steps, towards 0.12 eV/Å. Atoms tagged 0 stayed where the potentials put them, and those tagged 2 moved as one body. The undoped stacks' and crystalline oxides' values were calculated beforehand in the DFT code, with the same PAW files. A threshold shift is the vacuum step of a blank, which is the same stack with a layer of HfO₂, less this stack's.", "check_against_measurements": "This method missed its check: for six elements, differences between mean shifts were 0.32 V off, where 0.25 was allowed and predicting no change gives 0.44. That supports a large change's direction, and not its size. The other quantities are unchecked. No measured shift was compared for Ce. No measured shift was compared for V.", "limits": "There is no silicon channel, gate metal or fixed charge, and the layer was put at the interface by hand. The potentials have no explicit long-range electrostatics. PET-MAD's energies favour large dipoles more than r²SCAN's do, so it probably exaggerates differences between layers. The slab's free faces can set its gap. The melt's height is fixed by an assumed volume for each oxide, which the added thickness mostly repeats.", "note": "This is one small glass. Its step scatters from glass to glass by 0.6 to 1.2 V, depending on the layer, so only the mean of many is a prediction. A state's shares are as the DFT code divides it among the atoms, and another division would give other shares.", "zero_of_the_shifts": "The blank only adds HfO₂ to HfO₂, which should shift nothing, yet its vacuum step lies 0.26 ± 0.05 V from that of the stack with no layer, for an unknown cause. So the zero of these shifts is unsure by about that much, and those from the blank were mostly more negative than the measured ones.", "threshold_shift_of_all_cells_V": {"mean": -0.461, "standard_error": 0.061, "cells": 122, "mean_from_the_stack_with_no_layer": -0.198}, "r2SCAN": {"vacuum_step_hafnia_less_silica_eV": -1.524, "slab_gap_eV": 1.35, "highest_filled_state_shares": {"O": 0.94, "Si": 0.0, "Hf": 0.06, "Ce": 0.0, "V": 0.0}, "lowest_empty_state_shares": {"O": 0.03, "Si": 0.0, "Hf": 0.0, "Ce": 0.97, "V": 0.0}, "threshold_shift_V": 0.062, "largest_force_left_eV_per_angstrom": 0.062, "dopants": {"Ce": {"effective_coordination_number": 4.52, "oxygen_bond_angstrom": 2.19, "share_of_its_oxygens_on_Si": 0.59, "share_of_its_oxygens_on_Hf": 0.3}, "V": {"effective_coordination_number": 4.13, "oxygen_bond_angstrom": 1.762, "share_of_its_oxygens_on_Si": 0.3, "share_of_its_oxygens_on_Hf": 0.5}}, "Si_O_Si_bridges": 39, "oxygens_on_one_Si": 18, "O_O_bonds": 0}, "structure_from_the_learned_potentials": {"cell_angstrom": [10.5, 10.5, 30.0], "elements": "O Si O O O O O O O O O O O Si Si Si O O Si Si O O O O Si Si O Si Si O Si O Si O O O O Si O Si Si O O O Si O O O O O Si O O O O O O O Si O Si O Si O O Si Si Si Si O O O Hf O O Hf Hf O O O O O O O O O O O O Hf O O O Hf O Hf O O O O O O Hf O Hf O O Hf Hf Hf O O Hf O O O Hf Hf O O O O Hf O Hf Hf O Hf O Hf O Hf O O Hf Hf O O O Hf O O O Hf O O O O O O O O O O Ce Ce V O Ce Ce O Ce O O Ce O V O O", "tags": "0110011100010000110011011111000110010011100000101001011000011110001100111112112222211121222111121121222111221121222211221121212211222112221112121111111111111111111111111", "positions_angstrom": [[9.02, 7.674, 6.249], [9.678, 6.309, 16.179], [3.271, 7.251, 10.894], [6.569, 7.898, 8.858], [5.704, 0.952, 7.9], [5.195, 8.88, 11.691], [5.997, 5.751, 15.083], [1.832, 9.972, 10.395], [7.184, 9.766, 6.311], [5.627, 4.313, 5.683], [6.888, 3.154, 7.567], [3.309, 3.073, 14.543], [9.786, 10.264, 6.208], [10.114, 6.482, 6.587], [3.222, 9.884, 6.529], [6.782, 3.162, 5.939], [9.387, 7.029, 14.779], [4.773, 6.743, 13.073], [4.653, 4.762, 6.948], [9.652, 3.538, 6.223], [5.723, 5.936, 10.556], [0.667, 7.779, 10.732], [3.261, 10.345, 8.081], [5.92, 2.873, 9.916], [5.832, 7.138, 14.266], [1.927, 6.865, 10.114], [8.498, 7.849, 10.536], [3.852, 2.122, 15.738], [9.175, 4.836, 8.845], [6.327, 1.685, 5.448], [5.993, 0.391, 6.376], [2.806, 1.741, 9.797], [9.737, 7.482, 11.458], [0.166, 2.249, 6.082], [3.303, 5.57, 6.524], [2.465, 1.235, 15.992], [5.41, 5.811, 7.914], [2.508, 6.942, 6.941], [6.835, 0.187, 12.868], [8.64, 8.257, 14.058], [7.699, 8.842, 9.528], [2.224, 7.022, 8.533], [3.272, 8.268, 6.448], [9.987, 6.098, 8.179], [8.67, 9.215, 6.739], [1.891, 0.118, 5.907], [9.808, 5.977, 12.0], [4.352, 3.371, 7.785], [5.386, 0.854, 18.591], [10.084, 5.055, 5.776], [0.534, 0.724, 6.611], [9.716, 4.186, 10.213], [1.067, 7.062, 6.229], [4.192, 3.028, 17.046], [4.821, 0.904, 11.324], [8.748, 9.251, 8.361], [8.274, 3.358, 5.367], [9.363, 3.619, 7.806], [5.638, 2.512, 8.373], [3.816, 3.372, 11.645], [5.968, 10.289, 11.561], [7.221, 7.662, 13.561], [0.209, 4.76, 11.348], [4.597, 10.316, 5.808], [0.81, 0.624, 8.24], [6.348, 6.304, 9.114], [3.481, 1.832, 11.276], [4.023, 7.889, 12.173], [2.168, 0.381, 9.13], [7.698, 5.417, 9.109], [5.298, 8.323, 15.21], [1.487, 5.37, 10.542], [0.246, 7.666, 19.141], [8.424, 5.366, 16.694], [7.296, 0.837, 20.341], [2.038, 0.771, 24.2], [2.109, 10.152, 20.479], [7.299, 8.871, 20.964], [3.787, 7.17, 24.632], [3.787, 9.977, 24.572], [7.286, 9.979, 24.58], [7.289, 1.92, 24.631], [3.788, 4.728, 24.578], [10.498, 2.681, 17.091], [9.272, 0.85, 18.602], [0.631, 3.716, 12.461], [9.027, 4.774, 22.624], [9.115, 6.394, 19.386], [9.036, 7.496, 22.816], [9.036, 0.774, 24.202], [5.536, 10.022, 22.619], [7.156, 6.15, 20.825], [8.897, 3.34, 19.079], [7.357, 1.857, 18.557], [0.273, 8.8, 20.958], [2.038, 6.022, 24.205], [5.596, 8.749, 18.998], [3.728, 8.964, 21.003], [9.026, 10.023, 22.618], [0.446, 10.043, 16.547], [7.285, 4.73, 24.586], [5.536, 4.774, 22.623], [5.538, 0.773, 24.204], [6.087, 5.996, 18.53], [5.606, 4.917, 20.467], [3.936, 5.967, 20.409], [3.787, 1.918, 24.63], [0.288, 3.359, 23.104], [0.286, 2.417, 19.213], [2.32, 4.878, 20.536], [2.035, 4.77, 22.622], [8.991, 8.93, 19.035], [3.789, 8.608, 23.101], [2.038, 2.243, 22.813], [5.538, 7.495, 22.819], [2.035, 10.019, 22.617], [5.431, 10.118, 20.457], [8.82, 4.767, 20.549], [0.285, 9.978, 24.57], [0.288, 7.17, 24.63], [7.412, 0.469, 16.919], [0.348, 0.935, 20.63], [0.288, 8.607, 23.1], [0.333, 0.691, 13.747], [7.287, 3.364, 23.107], [9.061, 10.303, 20.518], [7.289, 7.172, 24.633], [3.788, 3.359, 23.104], [0.221, 3.774, 20.894], [8.946, 9.65, 17.054], [0.289, 1.919, 24.629], [9.036, 6.024, 24.208], [5.54, 2.246, 22.818], [2.112, 1.049, 18.599], [7.314, 7.554, 19.307], [5.538, 6.023, 24.208], [9.038, 2.247, 22.816], [0.286, 4.728, 24.575], [1.611, 9.154, 18.763], [3.922, 2.362, 19.103], [3.958, 3.47, 20.907], [2.037, 7.493, 22.815], [2.115, 3.447, 19.098], [7.287, 8.612, 23.104], [9.632, 8.531, 12.731], [10.194, 7.51, 17.135], [7.255, 3.615, 21.073], [5.808, 3.405, 18.956], [0.126, 4.993, 15.921], [9.324, 2.921, 14.77], [3.764, 0.898, 20.532], [2.447, 1.308, 12.428], [7.595, 3.007, 16.681], [5.133, 1.155, 15.412], [5.53, 9.539, 16.911], [6.123, 4.731, 16.907], [9.38, 3.644, 16.281], [1.299, 6.151, 19.528], [7.232, 1.481, 14.498], [1.298, 9.878, 12.445], [3.237, 9.398, 16.813], [1.281, 2.522, 14.095], [7.03, 10.081, 10.32], [8.587, 9.575, 14.977], [5.739, 4.115, 11.649], [6.653, 3.056, 13.362], [1.96, 10.381, 17.204], [7.422, 8.281, 17.214], [2.898, 8.654, 13.057]]}, "structure_after_r2SCAN": {"cell_angstrom": [10.5, 10.5, 30.0], "elements": "O Si O O O O O O O O O O O Si Si Si O O Si Si O O O O Si Si O Si Si O Si O Si O O O O Si O Si Si O O O Si O O O O O Si O O O O O O O Si O Si O Si O O Si Si Si Si O O O Hf O O Hf Hf O O O O O O O O O O O O Hf O O O Hf O Hf O O O O O O Hf O Hf O O Hf Hf Hf O O Hf O O O Hf Hf O O O O Hf O Hf Hf O Hf O Hf O Hf O O Hf Hf O O O Hf O O O Hf O O O O O O O O O O Ce Ce V O Ce Ce O Ce O O Ce O V O O", "tags": "0110011100010000110011011111000110010011100000101001011000011110001100111112112222211121222111121121222111221121222211221121212211222112221112121111111111111111111111111", "positions_angstrom": [[9.02, 7.674, 6.249], [9.781, 6.221, 16.145], [3.304, 7.209, 10.892], [6.569, 7.898, 8.858], [5.704, 0.952, 7.9], [5.232, 8.837, 11.68], [6.083, 5.667, 15.036], [1.854, 9.962, 10.398], [7.184, 9.766, 6.311], [5.627, 4.313, 5.683], [6.888, 3.154, 7.567], [3.433, 3.024, 14.535], [9.786, 10.264, 6.208], [10.114, 6.482, 6.587], [3.222, 9.884, 6.529], [6.782, 3.162, 5.939], [9.48, 6.943, 14.745], [4.818, 6.696, 13.056], [4.653, 4.762, 6.948], [9.652, 3.538, 6.223], [5.74, 5.922, 10.562], [0.701, 7.761, 10.709], [3.261, 10.345, 8.081], [5.912, 2.868, 9.92], [5.916, 7.057, 14.227], [1.955, 6.84, 10.11], [8.525, 7.844, 10.532], [3.966, 2.026, 15.696], [9.175, 4.836, 8.845], [6.327, 1.685, 5.448], [5.993, 0.391, 6.376], [2.811, 1.731, 9.814], [9.778, 7.463, 11.43], [0.166, 2.249, 6.082], [3.303, 5.57, 6.524], [2.599, 1.128, 15.935], [5.41, 5.811, 7.914], [2.508, 6.942, 6.941], [6.874, 0.128, 12.852], [8.711, 8.166, 14.037], [7.712, 8.828, 9.523], [2.224, 7.022, 8.533], [3.272, 8.268, 6.448], [9.987, 6.098, 8.179], [8.67, 9.215, 6.739], [1.891, 0.118, 5.907], [9.842, 5.962, 11.982], [4.352, 3.371, 7.785], [5.55, 0.738, 18.565], [10.084, 5.055, 5.776], [0.534, 0.724, 6.611], [9.72, 4.173, 10.211], [1.067, 7.062, 6.229], [4.32, 2.907, 17.019], [4.846, 0.863, 11.314], [8.748, 9.251, 8.361], [8.274, 3.358, 5.367], [9.363, 3.619, 7.806], [5.638, 2.512, 8.373], [3.861, 3.331, 11.66], [5.994, 10.251, 11.547], [7.311, 7.548, 13.508], [0.235, 4.734, 11.335], [4.597, 10.316, 5.808], [0.81, 0.624, 8.24], [6.348, 6.304, 9.114], [3.515, 1.798, 11.28], [4.061, 7.849, 12.164], [2.168, 0.381, 9.13], [7.698, 5.417, 9.109], [5.42, 8.263, 15.156], [1.512, 5.341, 10.526], [0.403, 7.533, 19.101], [8.523, 5.28, 16.659], [7.47, 0.703, 20.297], [2.202, 0.628, 24.156], [2.267, 10.016, 20.438], [7.466, 8.736, 20.926], [3.951, 7.027, 24.588], [3.951, 9.834, 24.529], [7.45, 9.836, 24.536], [7.453, 1.777, 24.587], [3.952, 4.585, 24.534], [10.633, 2.578, 17.013], [9.438, 0.736, 18.561], [0.657, 3.692, 12.453], [9.192, 4.631, 22.58], [9.283, 6.278, 19.369], [9.2, 7.353, 22.773], [9.201, 0.631, 24.159], [5.7, 9.879, 22.575], [7.311, 6.015, 20.779], [9.06, 3.241, 18.998], [7.51, 1.743, 18.537], [0.44, 8.657, 20.908], [2.202, 5.879, 24.161], [5.764, 8.633, 18.968], [3.888, 8.832, 20.949], [9.19, 9.88, 22.575], [0.592, 9.93, 16.461], [7.449, 4.587, 24.542], [5.7, 4.631, 22.58], [5.703, 0.63, 24.16], [6.233, 5.88, 18.487], [5.76, 4.786, 20.431], [4.09, 5.825, 20.375], [3.951, 1.775, 24.586], [0.452, 3.216, 23.061], [0.447, 2.291, 19.154], [2.473, 4.745, 20.495], [2.199, 4.627, 22.578], [9.147, 8.812, 18.994], [3.953, 8.465, 23.058], [2.202, 2.1, 22.769], [5.702, 7.352, 22.775], [2.199, 9.876, 22.574], [5.586, 9.991, 20.426], [8.984, 4.631, 20.507], [0.449, 9.835, 24.526], [0.452, 7.027, 24.586], [7.565, 0.371, 16.889], [0.516, 0.81, 20.581], [0.452, 8.464, 23.057], [0.358, 0.705, 13.721], [7.452, 3.22, 23.064], [9.235, 10.174, 20.486], [7.453, 7.029, 24.589], [3.952, 3.216, 23.06], [0.378, 3.635, 20.839], [9.11, 9.556, 17.032], [0.453, 1.776, 24.586], [9.2, 5.881, 24.164], [5.704, 2.103, 22.775], [2.26, 0.927, 18.54], [7.478, 7.43, 19.284], [5.703, 5.88, 24.165], [9.202, 2.104, 22.773], [0.45, 4.585, 24.532], [1.738, 9.05, 18.695], [4.07, 2.235, 19.063], [4.119, 3.331, 20.855], [2.202, 7.35, 22.771], [2.268, 3.321, 19.044], [7.451, 8.47, 23.061], [9.69, 8.49, 12.72], [10.319, 7.412, 17.098], [7.424, 3.472, 21.013], [5.964, 3.296, 18.897], [0.242, 4.915, 15.909], [9.393, 2.902, 14.732], [3.907, 0.766, 20.48], [2.5, 1.267, 12.448], [7.706, 2.911, 16.656], [5.277, 1.095, 15.379], [5.709, 9.436, 16.895], [6.22, 4.61, 16.873], [9.485, 3.564, 16.264], [1.47, 6.024, 19.477], [7.358, 1.408, 14.466], [1.337, 9.856, 12.463], [3.408, 9.309, 16.778], [1.373, 2.514, 14.096], [7.053, 10.075, 10.308], [8.646, 9.48, 14.96], [5.774, 4.109, 11.671], [6.731, 2.981, 13.361], [2.1, 10.248, 17.163], [7.567, 8.179, 17.181], [2.936, 8.61, 13.048]]}, "run_times": ["melt and quench of 2 cells with the learned potential PET-MAD, 64 runs (169 atoms): 2,076 to 7,426 s each on 4 vCPUs (AMD EPYC, Intel Xeon).", "r²SCAN relaxation, 126 runs (169 atoms): 527 to 4,284 s each on 16 vCPUs (AMD EPYC, Intel Xeon).", "HSE06 single point, 4 runs (169 atoms): 1,064 to 1,341 s each on 16 vCPUs (AMD EPYC, Intel Xeon).", "r²SCAN relaxation, with no result as it passed its time limit: 21,604 s on 16 vCPUs (Intel Xeon)."]}